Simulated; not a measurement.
{"formula": "SrLaAsSe", "space_group": "R3m", "property": "a calculation that gave no result", "of": {"calculation": "a core-hole calculation", "settings": {"element": "La", "functional": "hse06"}}, "method": {"name": "a core-hole calculation in HSE06, for the crystal as relaxed in r²SCAN+rVV10", "program": "dft"}, "notes": ["The remaining notes are on the crystal's structure and ground state.", "The gap in r²SCAN+rVV10 is typically 20 to 30% too narrow, by our tests."], "structure": {"cell": {"a": 4.402, "c": 21.583}, "sites": [["Sr", "3a", 0, 0, 0], ["La", "3a", 0, 0, 0.4933], ["As", "3a", 0, 0, 0.753], ["Se", "3a", 0, 0, 0.2456]], "relaxed_in": "r²SCAN+rVV10", "starting_structure": "a calculated one from the Alexandria database"}, "ground_state": {"method": "r²SCAN+rVV10", "program": "dft", "energy_above_hull_meV_per_atom": 65, "magnetic_order": "none"}, "notes_on_the_results": {"notes": ["The supercell needed more memory than a run is given here."]}, "run_times": {"this_calculation": ["HSE06 single point (4 atoms, 96 k-points): 18 s on 16 vCPUs (Intel Xeon).", "r²SCAN DFPT permittivity and Born charges with their ground state (4 atoms, 256 k-points, further k-points of its own for the field's response): 61 s on 4 vCPUs (AMD EPYC).", "pydefect, image-charge correction: 3 s on 4 vCPUs (AMD EPYC).", "HSE06 ΔSCF core-level binding energy from a ground state and a spin-polarised core-hole run, out of memory (48 atoms, 8 k-points): 41 s on 32 vCPUs (Intel Xeon).", "Together these used 31 vCPU-minutes."]}}